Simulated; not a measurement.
{"formula": "Ba2ZnIn2", "space_group": "C2/m", "property": "Bader charges", "method": {"name": "r²SCAN, with Bader's analysis of the density", "program": "our DFT code", "known_error": "In our tests on over 100 crystals, our DFT code's and VASP's mean charges of an element differed by 0.01 e in the median, and by about 0.3 e at most, in perchlorates, where our DFT code's match a calculation with all the electrons."}, "notes": ["Sites are numbered by element in the order of the structure's list, and are given only where an element's atoms differ by 0.05 e or more.", "A Bader charge is not an oxidation state: in a salt it's usually smaller, and in an alloy it also counts how the atoms share the space.", "Our own script averages the atoms' charges, and gives any maximum of the density on a bond between two like atoms of a non-metal or metalloid to those atoms.", "Electrons between the atoms, as in an electride, count as an atom's unless the density has a maximum there."], "structure": {"cell": {"a": 11.926, "b": 5.219, "c": 12.247, "beta": 116.93}, "sites": [["Ba", "4i", 0.0883, 0, 0.3834], ["Ba", "4i", 0.3177, 0, 0.8361], ["Zn", "4i", 0.3671, 0, 0.1452], ["In", "4i", 0.0918, 0, 0.9459], ["In", "4i", 0.387, 0, 0.3842]], "relaxed_in": "r²SCAN", "starting_structure": "a calculated one from the Alexandria database"}, "values": {"mean_charges_e": {"Ba": 1.13, "Zn": -0.48, "In": -0.89}, "charges_of_unlike_sites_e": {"In1": -0.64, "In2": -1.14}, "mean_basin_volumes_Å3": {"Ba": 32.2, "Zn": 26.3, "In": 39.6}}, "ground_state": {"method": "r²SCAN", "program": "our DFT code", "energy_above_hull_meV_per_atom": 57, "magnetic_order": "none"}, "run_times": {"this_property": ["Our DFT code, r²SCAN single point with Bader charges (10 atoms, 288 k-points): 18 s on 16 vCPUs (AMD EPYC)."]}}